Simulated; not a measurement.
{"formula": "C6HCl6N", "space_group": "Pbcm", "property": "refractive index and optical absorption", "method": {"name": "r²SCAN+rVV10 by independent particles, moved to HSE06's gap, without excitons, local fields, phonons or spin–orbit coupling", "program": "dft", "known_error": "In our tests on three crystals of molecules or rare-gas atoms the refractive index was 6 to 9% too high, partly because their relaxed cells are denser than the measured ones."}, "notes": ["Local fields, which are strong in a molecule or a molecular ion, would lower the index most along its bonds, and can halve the birefringence.", "The onsets rest on HSE06's gap, which is too narrow in such crystals, and leave out excitons, which lower a real edge and so take back much of that error, or reverse it. In our two tests, that gap lay 0.3 and 0.4 eV above the measured edge of absorption.", "Coordinates of k are in the reciprocal axes of the conventional cell.", "The remaining notes are on the crystal's structure and ground state.", "In a crystal of molecules, the gap in r²SCAN+rVV10 was typically 35 to 45% narrower than by G₀W₀ in our tests."], "values": {"refractive_index_at_long_wavelengths": 1.83, "electronic_permittivity": 3.37, "refractive_index_at_589_nm": 1.88, "refractive_index_at_589_nm_by_polarisation": {"along a": 1.92, "along b": 2.04, "along c": 1.66}, "birefringence_at_long_wavelengths": 0.328, "birefringence_at_589_nm": 0.373, "abbe_number": 24, "onset_of_direct_absorption_at_1_per_μm_eV": 4.43, "onset_above_band_gap_eV": 0.1, "onset_of_direct_absorption_at_10_per_μm_eV": 4.49, "direct_absorption_at_589_nm_per_μm": 0, "efficiency_of_an_ideal_solar_cell_0.5_μm_thick_by_direct_absorption_percent": 0.0}, "structure": {"cell": {"a": 8.214, "b": 16.797, "c": 7.023}, "sites": [["C", "4d", 0.0735, 0.1381, 0.25], ["C", "4d", 0.0865, 0.0026, 0.25], ["C", "4d", 0.2427, 0.1452, 0.25], ["C", "4d", 0.2578, 0.0015, 0.25], ["C", "4d", 0.3333, 0.0756, 0.25], ["C", "4d", 0.3578, 0.9257, 0.25], ["H", "4d", 0.4645, 0.0798, 0.25], ["N", "4d", 0, 0.0685, 0.25], ["Cl", "4d", 0.0287, 0.4164, 0.25], ["Cl", "4d", 0.0477, 0.7214, 0.25], ["Cl", "4d", 0.3384, 0.2358, 0.25], ["Cl", "4d", 0.4283, 0.4447, 0.25], ["Cl", "8e", 0.3139, 0.6326, 0.5428]], "relaxed_in": "r²SCAN+rVV10", "starting_structure": "a measured one from the Crystallography Open Database"}, "ground_state": {"method": "r²SCAN+rVV10", "program": "dft", "energy_above_hull_meV_per_atom": 133, "magnetic_order": "none"}, "notes_on_the_results": {"notes": ["Every transition is moved up by 0.83 eV, which makes the least direct gap 4.32 eV, as in HSE06. That is also its band gap.", "The transition across r²SCAN+rVV10's least direct gap, at the zone-boundary point k = (0.5, 0, 0), is forbidden or nearly so: its Kane energy 2|p|²/m is under 0.01 eV. The first transition at that point whose mean Kane energy is 1 eV or more lies 0.42 eV higher.", "Some polarisation reaches 1 per μm at 4.39 eV, and at 4.85 eV all of them do, a spread of 0.46 eV. By axis, it is first reached at 4.39 eV along a, 4.49 eV along b and 4.85 eV along c.", "Up to 11 eV, the mean ε₂, smoothed by 0.1 eV, has 5 peaks, of which the lowest in energy and the most prominent are 4.3 at 4.9 eV, 3.0 at 5.8 eV, 2.4 at 7.9 eV and 2.3 at 8.7 eV.", "The remaining notes are on the crystal's structure and ground state.", "Its volume ends 6% smaller than in the measured structure from which it began. The calculation leaves out thermal and zero-point expansion."]}, "run_times": {"this_property": ["HSE06 single point with band energies (56 atoms, 8 k-points, bands at 4 k-points): 39 s on 32 vCPUs (Intel Xeon).", "r²SCAN+rVV10 single point with independent-particle optics (56 atoms, 16 k-points, 337 bands, k·p interpolation between the k-points): 1.9 min on 16 vCPUs (Intel Xeon).", "r²SCAN+rVV10 single point with independent-particle optics (56 atoms, 16 k-points, 1 k-point for the optics, 94 empty bands): 67 s on 16 vCPUs (Intel Xeon).", "Together these used 68 vCPU-minutes."]}}